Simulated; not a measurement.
{"formula": "C13H12O2S2", "space_group": "P-1", "property": "Bader charges", "method": {"name": "r²SCAN+rVV10, with Bader's analysis of the density", "program": "our DFT code", "known_error": "In our tests on over 100 crystals, our DFT code's and VASP's mean charges of an element differed by 0.01 e in the median, and by about 0.3 e at most, in perchlorates, where our DFT code's match a calculation with all the electrons."}, "notes": ["Sites are numbered by element in the order of the structure's list, and are given only where an element's atoms differ by 0.05 e or more.", "A Bader charge is not an oxidation state: in a salt it's usually smaller, and in an alloy it also counts how the atoms share the space.", "Our own script averages the atoms' charges, and gives any maximum of the density on a bond between two like atoms of a non-metal or metalloid to those atoms.", "The remaining notes are on the crystal's structure and ground state.", "In a crystal of molecules, the gap in r²SCAN+rVV10 was typically 35 to 45% narrower than by G₀W₀ in our tests."], "structure": {"cell": {"a": 8.16, "b": 8.586, "c": 9.013, "alpha": 109.16, "beta": 100.72, "gamma": 91.17}, "sites": [["C", "2i", 0.0032, 0.1764, 0.4497], ["C", "2i", 0.0219, 0.8059, 0.8578], ["C", "2i", 0.1272, 0.1573, 0.2221], ["C", "2i", 0.1399, 0.1484, 0.3754], ["C", "2i", 0.1449, 0.787, 0.6318], ["C", "2i", 0.1598, 0.7784, 0.7849], ["C", "2i", 0.2534, 0.5542, 0.3909], ["C", "2i", 0.2925, 0.2137, 0.8355], ["C", "2i", 0.299, 0.3637, 0.8071], ["C", "2i", 0.4084, 0.6518, 0.1907], ["C", "2i", 0.4123, 0.8015, 0.1634], ["C", "2i", 0.4366, 0.1317, 0.8503], ["C", "2i", 0.4491, 0.4329, 0.7953], ["H", "2i", 0.011, 0.1712, 0.5695], ["H", "2i", 0.0308, 0.7958, 0.9758], ["H", "2i", 0.1392, 0.5029, 0.4105], ["H", "2i", 0.1859, 0.4266, 0.7967], ["H", "2i", 0.1745, 0.1622, 0.8458], ["H", "2i", 0.2357, 0.1391, 0.1667], ["H", "2i", 0.257, 0.1212, 0.4375], ["H", "2i", 0.2777, 0.7513, 0.8456], ["H", "2i", 0.2987, 0.8638, 0.1542], ["H", "2i", 0.3551, 0.4751, 0.4029], ["H", "2i", 0.4324, 0.0145, 0.871], ["H", "2i", 0.4555, 0.5508, 0.7755], ["O", "2i", 0.0846, 0.6805, 0.182], ["O", "2i", 0.4685, 0.7363, 0.6559], ["S", "2i", 0.2095, 0.5564, 0.1869], ["S", "2i", 0.324, 0.7615, 0.5391]], "relaxed_in": "r²SCAN+rVV10", "starting_structure": "a measured one from the Crystallography Open Database"}, "values": {"mean_charges_e": {"C": -0.09, "H": 0.09, "O": -1.33, "S": 1.36}, "charges_of_unlike_sites_e": {"C1": -0.04, "C2": -0.04, "C3": -0.04, "C4": -0.02, "C5": -0.24, "C6": -0.04, "C7": -0.32, "C8": -0.04, "C9": -0.03, "C10": -0.24, "C11": -0.03, "C12": -0.04, "C13": -0.04, "H1": 0.1, "H2": 0.1, "H3": 0.1, "H4": 0.08, "H5": 0.08, "H6": 0.07, "H7": 0.07, "H8": 0.08, "H9": 0.09, "H10": 0.15, "H11": 0.06, "H12": 0.1}, "mean_basin_volumes_Å3": {"C": 11.3, "H": 6.2, "O": 18.0, "S": 16.4}}, "ground_state": {"method": "r²SCAN+rVV10", "program": "our DFT code", "energy_above_hull_meV_per_atom": 237, "magnetic_order": "none"}, "notes_on_the_results": {"notes": ["The remaining notes are on the crystal's structure and ground state.", "Its volume ends 7% smaller than in the measured structure from which it began. The calculation leaves out thermal and zero-point expansion."]}, "run_times": {"this_property": ["Our DFT code, r²SCAN+rVV10 single point with Bader charges (58 atoms, 96 k-points): 22 s on 16 vCPUs (AMD EPYC)."]}}